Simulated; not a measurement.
{"material": "amorphous SiO₂/largely crystalline HfO₂ with an oxide layer of 75% Mo and 25% V", "family": "dipole layers between amorphous silica and largely crystalline hafnia", "design": {"dopant": "V", "codopant": "Mo", "share": 75}, "added_cations_1e14_per_cm2": {"Mo": 5.44, "V": 1.81}, "method": "Learned potentials made this structure. NEP89 quenched the two films, and PET-MAD relaxed them, and then, with every mass set to 25 u, melted the middle of the stack at 5000 K, held it at 3200 K for 4.5 ps, cooled it to 1400 K in 9 ps and then to 100 K, and relaxed it. r²SCAN at 500 eV (PAW, Γ point, dipole correction) then relaxed it for up to 12 steps, towards 0.12 eV/Å. Atoms tagged 0 stayed where the potentials put them, and those tagged 2 moved as one body. The undoped stacks' and crystalline oxides' values were calculated beforehand in the DFT code, with the same PAW files. A threshold shift is the vacuum step of a blank, which is the same stack with a layer of HfO₂, less this stack's.", "check_against_measurements": "This method missed its check: for six elements, differences between mean shifts were 0.32 V off, where 0.25 was allowed and predicting no change gives 0.44. That supports a large change's direction, and not its size. The other quantities are unchecked. No measured shift was compared for Mo. No measured shift was compared for V.", "limits": "There is no silicon channel, gate metal or fixed charge, and the layer was put at the interface by hand. The potentials have no explicit long-range electrostatics. PET-MAD's energies favour large dipoles more than r²SCAN's do, so it probably exaggerates differences between layers. The slab's free faces can set its gap. The melt's height is fixed by an assumed volume for each oxide, which the added thickness mostly repeats.", "note": "This is one small glass. Its step scatters from glass to glass by 0.6 to 1.2 V, depending on the layer, so only the mean of many is a prediction. A state's shares are as the DFT code divides it among the atoms, and another division would give other shares.", "zero_of_the_shifts": "The blank only adds HfO₂ to HfO₂, which should shift nothing, yet its vacuum step lies 0.26 ± 0.05 V from that of the stack with no layer, for an unknown cause. So the zero of these shifts is unsure by about that much, and those from the blank were mostly more negative than the measured ones. This layer's mean shift is negative from the blank and positive from the stack with no layer, so the calculation doesn't show which way it moves a threshold.", "threshold_shift_of_all_cells_V": {"mean": -0.216, "standard_error": 0.086, "cells": 121, "mean_from_the_stack_with_no_layer": 0.033}, "left_out_of_the_mean_because": "the gap was under 0.2 eV", "r2SCAN": {"vacuum_step_hafnia_less_silica_eV": -2.791, "slab_gap_eV": 0.028, "highest_filled_state_shares": {"O": 0.95, "Si": 0.05, "Hf": 0.0, "Mo": 0.0, "V": 0.0}, "lowest_empty_state_shares": {"O": 0.29, "Si": 0.0, "Hf": 0.03, "Mo": 0.31, "V": 0.37}, "threshold_shift_V": 1.298, "largest_force_left_eV_per_angstrom": 0.06, "dopants": {"Mo": {"effective_coordination_number": 4.42, "oxygen_bond_angstrom": 1.82, "share_of_its_oxygens_on_Si": 0.11, "share_of_its_oxygens_on_Hf": 0.68}, "V": {"effective_coordination_number": 4.0, "oxygen_bond_angstrom": 1.728, "share_of_its_oxygens_on_Si": 0.0, "share_of_its_oxygens_on_Hf": 0.75}}, "Si_O_Si_bridges": 46, "oxygens_on_one_Si": 4, "O_O_bonds": 0}, "structure_from_the_learned_potentials": {"cell_angstrom": [10.5, 10.5, 31.0], "elements": "O Si Si O O Si Si O O Si O O Si O O O O O Si O O O O O O O O O Si O O Si O O O Si Si O O O Si O O O Si O O Si O O Si Si Si O Si O O O O Si O O Si Si Si O Si Si O O O O Hf Hf O Hf Hf O O O Hf Hf O O O O O O O O O O Hf O O O Hf Hf Hf O O O O O O Hf O Hf O O O O O O O O O Hf Hf Hf O O O Hf O O O Hf O O Hf Hf Hf O O Hf O O Hf O O Hf O Hf O O O O O O Mo Mo O O O O V V Mo O O O Mo Mo O O O O O O O O O Mo O", "tags": "1000101111101001001100001010101011101111000010000101110001101010001001101211121122121222121222211212211122211212112222212111111212112122221111221111111111111111111111111111111", "positions_angstrom": [[10.237, 0.073, 10.156], [2.773, 7.508, 6.296], [5.548, 6.995, 7.1], [3.584, 1.217, 8.041], [2.8, 0.961, 10.633], [3.217, 6.475, 8.806], [10.369, 5.046, 10.817], [2.843, 2.85, 12.467], [4.566, 9.785, 9.629], [5.658, 8.82, 13.083], [8.257, 2.524, 9.432], [2.497, 7.604, 7.895], [2.326, 1.356, 12.119], [8.548, 8.969, 6.138], [0.393, 4.509, 6.874], [2.72, 7.311, 21.903], [6.854, 7.806, 7.612], [10.115, 5.268, 9.238], [4.059, 0.772, 9.545], [4.862, 7.695, 12.235], [9.142, 8.653, 8.708], [6.147, 5.694, 6.338], [2.276, 0.732, 5.908], [8.913, 0.657, 7.675], [1.323, 4.364, 11.049], [10.33, 0.14, 5.531], [0.713, 1.202, 12.268], [8.212, 4.478, 7.582], [10.202, 0.033, 11.786], [4.796, 1.503, 5.758], [9.123, 4.131, 11.358], [2.027, 4.667, 6.828], [3.117, 6.747, 10.361], [8.713, 0.178, 12.35], [5.149, 1.957, 9.976], [0.05, 9.358, 9.129], [5.279, 3.556, 9.741], [2.908, 0.415, 13.33], [6.168, 10.11, 12.26], [2.182, 7.755, 12.427], [6.69, 4.342, 7.039], [7.545, 0.778, 5.415], [4.416, 7.71, 6.144], [2.776, 3.269, 6.418], [7.331, 0.52, 11.587], [5.593, 3.934, 8.181], [2.401, 5.958, 5.86], [9.656, 5.201, 7.69], [9.346, 6.672, 7.079], [7.277, 2.129, 11.838], [8.824, 0.057, 6.143], [2.853, 4.201, 11.582], [0.785, 7.848, 11.586], [0.895, 8.287, 10.02], [1.202, 10.078, 6.236], [2.55, 5.073, 8.316], [4.798, 6.534, 8.46], [10.426, 6.464, 11.62], [3.896, 4.138, 10.34], [6.364, 1.635, 6.172], [6.546, 4.201, 10.551], [6.475, 1.238, 7.754], [7.848, 3.273, 10.831], [3.366, 1.736, 6.525], [7.773, 1.135, 8.737], [0.888, 9.844, 7.826], [3.476, 6.935, 11.916], [8.456, 7.984, 7.404], [6.737, 3.186, 5.927], [3.384, 5.424, 12.527], [7.433, 0.171, 10.0], [1.851, 8.677, 5.642], [4.701, 3.284, 21.489], [4.553, 2.244, 25.16], [4.252, 0.882, 15.919], [8.075, 3.352, 21.44], [0.827, 8.555, 21.436], [2.802, 1.095, 25.584], [0.072, 8.298, 17.245], [1.598, 0.595, 15.796], [2.8, 10.161, 24.056], [6.305, 10.159, 24.054], [9.545, 4.754, 21.959], [4.552, 3.496, 23.578], [7.782, 9.928, 19.885], [6.304, 8.787, 25.524], [9.803, 8.786, 25.536], [8.063, 8.748, 23.573], [4.835, 9.79, 19.908], [2.8, 6.348, 25.585], [1.704, 7.306, 19.633], [4.552, 0.772, 23.769], [9.8, 4.906, 24.06], [8.052, 6.024, 23.765], [6.303, 1.094, 25.583], [2.746, 9.872, 21.646], [8.183, 6.468, 21.29], [4.552, 7.494, 25.156], [1.924, 8.258, 17.729], [1.044, 8.748, 23.573], [8.055, 3.498, 23.576], [2.828, 2.264, 21.466], [6.123, 10.056, 21.916], [9.475, 0.608, 18.046], [1.051, 0.775, 23.767], [2.799, 4.907, 24.063], [4.551, 6.021, 23.77], [0.951, 3.187, 21.423], [4.846, 1.747, 19.985], [6.304, 3.536, 25.531], [10.474, 9.352, 19.692], [8.054, 0.775, 23.764], [8.388, 7.19, 19.232], [6.461, 7.428, 21.561], [1.051, 3.497, 23.58], [2.798, 8.787, 25.524], [6.302, 6.346, 25.583], [8.054, 2.242, 25.158], [6.302, 4.908, 24.06], [4.804, 8.4, 21.483], [4.553, 8.746, 23.573], [2.22, 4.448, 17.728], [2.894, 1.992, 18.188], [1.064, 1.043, 17.557], [9.904, 7.301, 21.613], [10.033, 10.049, 21.982], [6.388, 2.007, 21.753], [8.054, 7.494, 25.156], [2.276, 10.051, 18.498], [9.798, 3.534, 25.534], [9.648, 0.668, 20.396], [9.028, 8.851, 18.36], [1.049, 7.495, 25.157], [6.103, 6.3, 17.875], [9.799, 6.342, 25.585], [9.802, 10.156, 24.058], [9.802, 1.091, 25.585], [1.05, 6.023, 23.769], [3.059, 0.648, 20.128], [10.01, 3.441, 19.681], [7.929, 1.857, 19.938], [7.982, 5.466, 18.093], [2.802, 3.537, 25.536], [1.051, 2.241, 25.162], [4.728, 9.31, 14.305], [5.138, 6.564, 15.205], [7.806, 4.862, 19.999], [3.336, 6.72, 17.399], [0.086, 9.074, 12.347], [7.705, 3.498, 17.592], [2.839, 6.098, 20.562], [6.35, 0.557, 20.388], [4.367, 6.779, 20.038], [4.082, 4.238, 19.619], [4.634, 4.11, 16.777], [1.027, 1.391, 19.957], [3.554, 3.563, 18.109], [0.424, 4.178, 18.472], [7.889, 1.693, 17.49], [6.99, 8.089, 13.767], [7.959, 6.092, 16.006], [6.302, 4.559, 21.952], [3.3, 10.316, 15.042], [8.098, 7.684, 15.186], [9.658, 7.745, 14.604], [9.766, 2.136, 21.832], [0.328, 2.892, 17.304], [10.029, 5.44, 17.853], [1.471, 4.736, 20.048], [7.926, 8.827, 16.584], [6.465, 0.857, 18.092], [3.04, 4.767, 21.928], [7.924, 1.381, 15.85], [4.79, 5.972, 16.736], [2.788, 8.835, 16.01]]}, "structure_after_r2SCAN": {"cell_angstrom": [10.5, 10.5, 31.0], "elements": "O Si Si O O Si Si O O Si O O Si O O O O O Si O O O O O O O O O Si O O Si O O O Si Si O O O Si O O O Si O O Si O O Si Si Si O Si O O O O Si O O Si Si Si O Si Si O O O O Hf Hf O Hf Hf O O O Hf Hf O O O O O O O O O O Hf O O O Hf Hf Hf O O O O O O Hf O Hf O O O O O O O O O Hf Hf Hf O O O Hf O O O Hf O O Hf Hf Hf O O Hf O O Hf O O Hf O Hf O O O O O O Mo Mo O O O O V V Mo O O O Mo Mo O O O O O O O O O Mo O", "tags": "1000101111101001001100001010101011101111000010000101110001101010001001101211121122121222121222211212211122211212112222212111111212112122221111221111111111111111111111111111111", "positions_angstrom": [[10.248, 0.078, 10.158], [2.773, 7.508, 6.296], [5.548, 6.995, 7.1], [3.584, 1.217, 8.041], [2.787, 0.985, 10.597], [3.217, 6.475, 8.806], [10.367, 5.044, 10.81], [2.844, 2.846, 12.467], [4.57, 9.809, 9.668], [5.679, 8.778, 12.99], [8.256, 2.522, 9.439], [2.497, 7.604, 7.895], [2.328, 1.363, 12.082], [8.548, 8.969, 6.138], [0.393, 4.509, 6.874], [2.667, 7.089, 21.671], [6.854, 7.806, 7.612], [10.115, 5.268, 9.238], [4.062, 0.794, 9.534], [4.847, 7.685, 12.152], [9.142, 8.653, 8.708], [6.147, 5.694, 6.338], [2.276, 0.732, 5.908], [8.913, 0.657, 7.675], [1.313, 4.349, 11.05], [10.33, 0.14, 5.531], [0.725, 1.197, 12.28], [8.212, 4.478, 7.582], [10.212, 0.033, 11.781], [4.796, 1.503, 5.758], [9.122, 4.132, 11.365], [2.027, 4.667, 6.828], [3.075, 6.722, 10.36], [8.722, 0.17, 12.35], [5.154, 1.965, 9.981], [0.05, 9.358, 9.129], [5.279, 3.562, 9.734], [2.962, 0.381, 13.241], [6.182, 10.108, 12.243], [2.179, 7.75, 12.433], [6.69, 4.342, 7.039], [7.545, 0.778, 5.415], [4.416, 7.71, 6.144], [2.776, 3.269, 6.418], [7.346, 0.522, 11.58], [5.593, 3.934, 8.181], [2.401, 5.958, 5.86], [9.656, 5.201, 7.69], [9.346, 6.672, 7.079], [7.292, 2.128, 11.848], [8.824, 0.057, 6.143], [2.844, 4.194, 11.569], [0.783, 7.847, 11.583], [0.896, 8.29, 10.026], [1.202, 10.078, 6.236], [2.55, 5.073, 8.316], [4.798, 6.534, 8.46], [10.43, 6.459, 11.622], [3.896, 4.137, 10.341], [6.364, 1.635, 6.172], [6.542, 4.197, 10.561], [6.475, 1.238, 7.754], [7.847, 3.275, 10.829], [3.366, 1.736, 6.525], [7.773, 1.135, 8.737], [0.888, 9.844, 7.826], [3.453, 6.917, 11.901], [8.456, 7.984, 7.404], [6.737, 3.186, 5.927], [3.367, 5.414, 12.527], [7.44, 0.171, 9.999], [1.851, 8.677, 5.642], [4.624, 3.12, 21.242], [4.49, 2.052, 24.921], [4.198, 0.792, 15.865], [8.021, 3.178, 21.196], [0.77, 8.348, 21.196], [2.738, 0.904, 25.345], [0.036, 8.195, 17.045], [1.564, 0.451, 15.615], [2.736, 9.97, 23.817], [6.242, 9.968, 23.816], [9.465, 4.582, 21.723], [4.489, 3.305, 23.339], [7.758, 9.753, 19.683], [6.241, 8.595, 25.286], [9.74, 8.594, 25.297], [8.0, 8.557, 23.334], [4.778, 9.638, 19.674], [2.737, 6.156, 25.346], [1.631, 7.102, 19.397], [4.489, 0.58, 23.53], [9.737, 4.714, 23.822], [7.989, 5.833, 23.526], [6.24, 0.903, 25.344], [2.701, 9.668, 21.417], [8.095, 6.294, 21.03], [4.489, 7.303, 24.918], [1.886, 8.083, 17.501], [0.981, 8.557, 23.334], [7.992, 3.307, 23.337], [2.781, 2.073, 21.249], [6.046, 9.875, 21.68], [9.384, 0.448, 17.819], [0.988, 0.584, 23.528], [2.736, 4.716, 23.824], [4.488, 5.83, 23.531], [0.886, 2.968, 21.182], [4.789, 1.604, 19.742], [6.241, 3.345, 25.292], [10.415, 9.183, 19.478], [7.991, 0.584, 23.526], [8.29, 7.004, 18.97], [6.377, 7.252, 21.324], [0.988, 3.306, 23.342], [2.735, 8.596, 25.286], [6.239, 6.155, 25.344], [7.991, 2.05, 24.919], [6.239, 4.717, 23.821], [4.719, 8.23, 21.229], [4.49, 8.555, 23.334], [2.119, 4.299, 17.507], [2.784, 1.839, 18.013], [0.981, 0.844, 17.352], [9.822, 7.129, 21.364], [9.994, 9.856, 21.762], [6.325, 1.82, 21.527], [7.991, 7.303, 24.917], [2.216, 9.87, 18.306], [9.735, 3.343, 25.295], [9.579, 0.479, 20.196], [8.959, 8.68, 18.162], [0.986, 7.304, 24.918], [6.009, 6.086, 17.587], [9.736, 6.151, 25.346], [9.739, 9.965, 23.819], [9.739, 0.9, 25.347], [0.987, 5.831, 23.53], [3.02, 0.467, 19.901], [9.921, 3.231, 19.485], [7.85, 1.674, 19.714], [7.886, 5.27, 17.842], [2.739, 3.345, 25.297], [0.988, 2.05, 24.924], [4.789, 9.243, 14.255], [5.084, 6.308, 14.913], [7.731, 4.682, 19.755], [3.256, 6.537, 17.107], [0.103, 9.08, 12.354], [7.609, 3.3, 17.366], [2.79, 5.9, 20.295], [6.302, 0.402, 20.168], [4.286, 6.67, 19.766], [4.001, 4.123, 19.403], [4.521, 3.89, 16.542], [0.96, 1.212, 19.766], [3.448, 3.406, 17.897], [0.339, 3.977, 18.265], [7.794, 1.494, 17.268], [7.004, 7.983, 13.599], [7.953, 5.95, 15.798], [6.243, 4.379, 21.716], [3.318, 10.22, 14.922], [8.111, 7.549, 15.002], [9.676, 7.613, 14.44], [9.688, 1.947, 21.629], [0.256, 2.701, 17.1], [9.936, 5.244, 17.672], [1.387, 4.517, 19.84], [7.906, 8.707, 16.378], [6.404, 0.631, 17.912], [2.992, 4.589, 21.694], [7.762, 1.186, 15.628], [4.696, 5.752, 16.448], [2.766, 8.714, 15.827]]}, "run_times": ["melt and quench of 2 cells with the learned potential PET-MAD, 64 runs (175 atoms): 3,344 to 6,126 s each on 4 vCPUs (AMD EPYC, Intel Xeon).", "r²SCAN relaxation, 128 runs (175 atoms): 108 to 1,922 s each on 16 vCPUs (AMD EPYC, Intel Xeon).", "HSE06 single point, 3 runs (175 atoms): 608 to 1,364 s each on 16 vCPUs (AMD EPYC, Intel Xeon)."]}